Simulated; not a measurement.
{"formula": "LiCaAlN2", "space_group": "P2_1/c", "property": "relaxed structure and formation energy", "method": {"name": "r²SCAN", "program": "dft", "known_error": "On compounds other than oxides and halides in our tests, it missed measured formation enthalpies by 0.06 eV per atom and volumes by 1.6% on average. Its competing phases and elements may have used any of our builds. Put on one zero, their energies agreed within 0.13 meV per atom in nine of ten, but about one magnetic run in fifty ended in another state."}, "notes": ["A learned potential took the relaxation's first steps, and DFT finished it. No distortion of lower symmetry was looked for, except any that an order of spins or orbitals brings, so the crystal may be unstable against one.", "The hull is built from a list of measured and predicted phases of these elements, in the same method. Most of those were relaxed by a learned potential and then loosely by DFT, which in a few left the potential's cell as it was.", "A label such as N1 counts that element's sites, in the structure's order.", "The formation energy is relative to bcc Li, fcc Ca, fcc Al and N₂ molecules.", "Our list of phases has no other structure of this formula, so none was compared.", "The gap in r²SCAN is typically 20 to 30% too narrow, by our tests."], "structure": {"cell": {"a": 5.751, "b": 6.845, "c": 5.783, "beta": 90.19}, "sites": [["Li", "4e", 0.132, 0.099, 0.0913], ["Ca", "4e", 0.4723, 0.1284, 0.759], ["Al", "4e", 0.1205, 0.6397, 0.0736], ["N", "4e", 0.2116, 0.1067, 0.4344], ["N", "4e", 0.2314, 0.647, 0.3928]], "relaxed_in": "r²SCAN", "before_relaxation": {"source": "a calculated one from the Materials Project", "space_group": "P2_1/c", "cell": {"a": 5.79, "b": 6.9, "c": 5.829, "beta": 90.26}, "sites": [["Li", "4e", 0.1319, 0.0983, 0.0916], ["Ca", "4e", 0.4726, 0.1282, 0.759], ["Al", "4e", 0.1208, 0.6398, 0.0733], ["N", "4e", 0.212, 0.1066, 0.435], ["N", "4e", 0.2322, 0.647, 0.3929]]}}, "values": {"formation_energy_eV_per_atom": -1.225, "energy_above_hull_meV_per_atom": 0, "cohesive_energy_eV_per_atom": 4.59, "band_gap_eV": 3.27, "gap_is_direct": false, "least_direct_gap_eV": 3.29, "density_g_per_cm3": 2.98, "volume_Å3_per_atom": 11.38, "magnetic_order": "none", "dimensions_of_bonding": 3, "is_polar": false, "nearest_neighbours_Å": {"Al–N": 1.91, "Li–N": 2.04, "Ca–N": 2.4}, "neighbours": {"Li": "4 N (1 at 2.04, 2 at 2.12 and 1 at 2.26 Å), 1 Li at 2.29 Å and 2 Al at 2.44 and 2.49 Å [LiN₄, with angles of 95 to 119°]", "Ca": "6 N at 2.40 to 2.68 Å [CaN₆ octahedron, uneven bonds, angles 76 to 101°]", "Al": "4 N at 1.91 to 1.95 Å, 2 Li at 2.44 and 2.49 Å and 1 Al at 2.51 Å [AlN₄ tetrahedron, angles 99 to 114°]", "N1": "2 Al at 1.92 and 1.94 Å, 2 Li at 2.04 and 2.26 Å and 3 Ca (1 at 2.40, 1 at 2.56 and 1 at 2.68 Å)", "N2": "2 Al at 1.91 and 1.95 Å, 2 Li at 2.12 Å and 3 Ca (1 at 2.46, 1 at 2.47 and 1 at 2.64 Å)"}, "shortest_distances_of_other_pairs_Å": {"Li–Ca": 2.75, "Ca–Al": 2.93, "Ca–Ca": 3.31}, "lowest_mixture_of_other_formulas": [{"formula": "Ca3Al2N4", "space_group": "P2_12_12_1", "share_of_atoms": 0.6, "formation_energy_eV_per_atom": -1.339, "structure_is_from": "the Materials Project"}, {"formula": "Li3AlN2", "space_group": "Ia-3", "share_of_atoms": 0.4, "formation_energy_eV_per_atom": -0.995, "structure_is_from": "the Materials Project"}], "energy_above_that_mixture_meV_per_atom": -23}, "notes_on_the_results": {"notes": ["Through its 4 N, Li shares edges with 1 Li, 3 Ca and 2 Al, and corners with 2 Li (Li–N–Li 112°), 6 Ca and 4 Al. Through its 6 N, Ca shares edges with 3 Li, 6 Ca and 3 Al, and corners with 6 Li and 6 Al. Through its 4 N, Al shares edges with 2 Li, 3 Ca and 1 Al, and corners with 4 Li, 6 Ca and 2 Al (Al–N–Al 115°).", "The relaxed crystal is itself among the listed phases, one from the Materials Project, and the Materials Project or the COD lists a sample in its space group.", "No moments survive from a start with parallel spins.", "The band gap is indirect, from Γ to the zone-boundary point k = (0, 0, 0.5). The least direct gap lies at Γ. Here k is in the reciprocal axes of the conventional cell."]}, "run_times": {"relaxation_and_ground_state": ["r²SCAN single point (20 atoms, 36 k-points, spin-polarised): 14 s on 4 vCPUs (AMD EPYC).", "r²SCAN single point (20 atoms, 200 k-points): 8 s on 16 vCPUs (AMD EPYC).", "r²SCAN relaxation (20 atoms, 36 k-points, 5 steps): 7 s on 16 vCPUs (AMD EPYC).", "r²SCAN single point with band energies (20 atoms, 36 k-points, bands at 100 k-points): 10 s on 16 vCPUs (AMD EPYC).", "r²SCAN single point with band energies (20 atoms, 36 k-points, bands at 10 k-points): 9 s on 4 vCPUs (AMD EPYC).", "Together these used 8.2 vCPU-minutes."]}}